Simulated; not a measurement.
{"formula": "GaP", "space_group": "P6_3mc", "property": "point defect", "of": {"defect": "P vacancy"}, "method": {"name": "DD-RSH-CAM supercell at one k-point, with the atoms held where r²SCAN left them after a search in PBEsol, and corrected for its size", "program": "VASP 6.6.1, with our DFT code for the band gap and the permittivities, and pydefect 0.10.1 for the correction", "known_error": "Seven anion vacancies' levels were 0.2 eV from measured ones on average."}, "notes": ["Charges from +3 to −3 were calculated, in a supercell of 48 atoms whose images lie 10.0 Å apart. There, at one mean-value k-point, away from Γ, VASP relaxed 20 defect structures with PBEsol, and then, with r²SCAN, the best at each charge that the defect held. A relaxation stops, often at its first step in the second functional, once it is predicted to gain under 4 meV more in the first or 8 meV in the second, and that gain is counted. One that runs out of steps may have up to 50 meV left. The size correction (after Kumagai and Oba) uses a static permittivity of 10.9 to 11.6 by axis.", "The remaining notes are on the crystal's structure and ground state.", "The gap in r²SCAN is typically 20 to 30% too narrow, by our tests."], "caution": "Some of these results are doubtful; see the notes after them.", "structure": {"cell": {"a": 3.844, "c": 6.334}, "sites": [["Ga", "2b", "1/3", "2/3", 0], ["P", "2b", "1/3", "2/3", 0.3739]], "relaxed_in": "r²SCAN", "starting_structure": "a calculated one from the Open Quantum Materials Database"}, "values": {"host_band_gap_eV": 2.29, "stable_charges": [1, -1, -3], "further_charges_may_be_stable": true, "transition_levels": [{"charges": "+1/-1", "above_valence_band_eV": 1.16, "below_conduction_band_eV": 1.13}, {"charges": "-1/-3", "above_valence_band_eV": 1.88, "below_conduction_band_eV": 0.42}]}, "ground_state": {"method": "r²SCAN", "program": "our DFT code", "energy_above_hull_meV_per_atom": 10, "magnetic_order": "none"}, "notes_on_the_results": {"notes": ["VASP then ran DD-RSH-CAM on seven of the defect's structures and on the perfect cell, with the atoms held. Those are the states that were stable in r²SCAN or might become so, and the hybrid hasn't tested any other charge. The valence-band top is the perfect cell's highest level, moved by r²SCAN's step from its k-point to the true top, and the gap of 2.3 eV is DD-RSH-CAM's by our DFT code. DD-RSH-CAM's share of exact exchange falls from 100% at short range to 11% at long range, which is the inverse of the crystal's electronic permittivity, and is half way between at 0.4 Å.", "As the Fermi level rises through the gap, the defect's charge goes from +1 to −1, then −3. (+1/−1) lies 1.16 eV above the valence-band top and 1.13 eV below the conduction-band bottom. It takes more than one electron at once, but there the charge 0 lies 0.07 eV higher, so near that a negative U isn't shown. (−1/−3) lies 1.88 eV above the valence-band top and 0.42 eV below the conduction-band bottom. It takes more than one electron at once, but there the charge −2 lies 0.10 eV higher, so near that a negative U isn't shown.", "Counting from the valence-band top, the study from r²SCAN's energies, in HSE06's gap of 2.2 eV, has (+1/−1) at 1.03 eV; (−1/−3) at 1.54 eV. That puts (+1/−1) 1.13 eV and (−1/−3) 0.62 eV below HSE06's conduction-band bottom.", "At a charge of +1, its 4 nearest Ga (at first 2.36 Å away) move by under 0.05 Å on average. At a charge of −1, its 4 nearest Ga (at first 2.36 Å away) move about 0.35 Å inwards. At a charge of −3, one Ga atom nearby moves 2.2 Å, into the empty site, and then has 3 Ga at 2.40 Å.", "At a charge of −3 it has in effect become Ga on P's site beside a vacancy of Ga. No barrier to that change was calculated, so a plain vacancy may persist, with other levels. Only the nearest neighbours are listed, so longer bonds may be left out.", "The remaining notes are on the crystal's structure and ground state.", "The crystal lies 10 meV per atom above another structure of this formula, a measured one (COD 9008846) in space group F-43m."]}, "run_times": {"this_property": ["Our DFT code, r²SCAN DFPT permittivity and Born charges with their ground state (4 atoms, 245 k-points, 600-point k-mesh for the density and further k-points of its own for the field's response): 7 s on 16 vCPUs (AMD EPYC).", "Our DFT code, RPA@r²SCAN dielectric matrix at one q-point with its ground state (4 atoms, 2×2×2 k-mesh, 727 empty bands, 150 eV screening cutoff): 6 s on 4 vCPUs (AMD EPYC).", "Our DFT code, DD-RSH-CAM single point (4 atoms, 144 k-points): 11 s on 16 vCPUs (AMD EPYC).", "Our DFT code, DD-RSH-CAM's screened stand-in single point with band energies (4 atoms, 144 k-points, bands at 2 k-points): 16 s on 16 vCPUs (AMD EPYC).", "Our DFT code, r²SCAN single point (4 atoms, 144 k-points): 5 s on 4 vCPUs (Intel Xeon Platinum 8375C).", "Our DFT code, HSE06 single point with band energies (4 atoms, 144 k-points, bands at 2 k-points): 13 s on 16 vCPUs (AMD EPYC).", "Our DFT code, r²SCAN single point with band energies (4 atoms, 320 k-points, bands at 4 k-points): 5 s on 4 vCPUs (AMD EPYC).", "Our DFT code, r²SCAN DFPT Γ-point phonons, permittivity and Born charges with their ground state (4 atoms, 245 k-points, 600-point k-mesh for the density and further k-points of its own for the field's response): 34 s on 4 vCPUs (AMD EPYC).", "pydefect, finite-size charge corrections, 29 runs: 2 to 3 s each on 4 vCPUs, summing to 69 s.", "Its runs, timed or not, include those on the perfect crystal, and the semilocal search for the defect's structures."]}}